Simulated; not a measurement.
{"formula": "Ag2Zn8Al3", "space_group": "P2/m", "property": "electric field gradients and quadrupole couplings", "method": {"name": "r²SCAN", "program": "dft", "known_error": "In our tests on 74 crystals, 83 quadrupole couplings of various elements lay typically 10% from the measured ones, and within 25% four times in five, though small ones can be far off."}, "notes": ["The gradients are for atoms at rest. Vzz is the tensor's principal value of largest size. A coupling is the size of eQVzz/h, for the isotope's tabulated quadrupole moment Q (Stone, IAEA, INDC(NDS)-0833, 2021). A site's number counts its element's sites in the structure's order.", "At Ag, Zn1, Zn2, Zn3 and Zn4, a coarser mesh of k-points may change the gradient by up to a quarter, or by 0.04 × 10²¹ V/m² where it is small."], "caution": "Some of these results are doubtful; see the notes after them.", "structure": {"cell": {"a": 7.185, "b": 4.624, "c": 7.243, "beta": 120.51}, "sites": [["Ag", "2m", 0.1486, 0, 0.4253], ["Zn", "2m", 0.2932, 0, 0.8541], ["Zn", "2m", 0.4303, 0, 0.291], ["Zn", "2n", 0.108, 0.5, 0.231], ["Zn", "2n", 0.2122, 0.5, 0.6447], ["Al", "1a", 0, 0, 0], ["Al", "2n", 0.3515, 0.5, 0.0662]], "relaxed_in": "r²SCAN", "starting_structure": "a calculated one from the Alexandria database"}, "values": {"sites": {"Ag": {"Vzz_1e21_V_per_m2": -1.73, "asymmetry": 0.73}, "Zn1": {"Vzz_1e21_V_per_m2": -2.45, "asymmetry": 0.28, "isotope": "67Zn", "quadrupole_coupling_size_MHz": 7.23, "highest_NQR_line_MHz": 2.14}, "Zn2": {"Vzz_1e21_V_per_m2": 2.92, "asymmetry": 0.5, "isotope": "67Zn", "quadrupole_coupling_size_MHz": 8.62, "highest_NQR_line_MHz": 2.47}, "Zn3": {"Vzz_1e21_V_per_m2": 3.51, "asymmetry": 0.56, "isotope": "67Zn", "quadrupole_coupling_size_MHz": 10.3, "highest_NQR_line_MHz": 2.94}, "Zn4": {"Vzz_1e21_V_per_m2": 4.36, "asymmetry": 0.92, "isotope": "67Zn", "quadrupole_coupling_size_MHz": 12.9, "highest_NQR_line_MHz": 3.44}, "Al1": {"Vzz_1e21_V_per_m2": -2.01, "asymmetry": 0.17, "Vzz_axis": "towards a neighbouring Ag", "isotope": "27Al", "quadrupole_coupling_size_MHz": 7.12, "highest_NQR_line_MHz": 2.12}, "Al2": {"Vzz_1e21_V_per_m2": -1.95, "asymmetry": 0.29, "Vzz_axis": "along c", "isotope": "27Al", "quadrupole_coupling_size_MHz": 6.92, "highest_NQR_line_MHz": 2.04}}}, "ground_state": {"method": "r²SCAN", "program": "dft", "energy_above_hull_meV_per_atom": 91, "magnetic_order": "none"}, "notes_on_the_results": {"notes": ["By Löwdin's projections, Al1's p orbital along the axis of Vzz holds 1.14 electrons, and the two across it 0.91 each on average; Al2's p orbital along the axis of Vzz holds 1.10 electrons, and the two across it 0.96 each on average. These counts move charge from anions to cations, so they compare only between sites with like neighbours, and to about 0.03 electron. In our tests such counts followed large changes of a gradient, but not always those of about 10%.", "Where the asymmetry is near 1, Vzz's sign and axis say little.", "The remaining notes are on the crystal's structure and ground state.", "The crystal's relaxation moved far from the starting structure."]}, "run_times": {"this_property": ["r²SCAN single point with electric field gradients, 2 runs (13 atoms): 15 s (432 k-points) and 23 s (924 k-points) on 16 vCPUs.", "r²SCAN single point (13 atoms, 432 k-points): 18 s on 16 vCPUs (AMD EPYC).", "Together these used 15 vCPU-minutes."]}}